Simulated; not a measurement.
{"formula": "SrWF5", "space_group": "C2/c", "property": "phonon spectrum", "method": {"name": "harmonic phonons by finite displacements in r²SCAN+U", "program": "The DFT code for the forces and phonopy 4.13 for the interpolation, with our own scripts for the force constants and sums", "known_error": "In our tests of r²SCAN on magnetic insulators, mostly with a U, the highest optical frequency at Γ, without any longitudinal shift, was typically 1% from the measured one and at worst 35% (17 crystals), and the entropy, which lacks the spins' part, up to 22% too low (4)."}, "notes": ["The force constants are from frozen waves at 6 distinct wavevectors, on a superlattice that is at least 11 Å across.", "The LO–TO splitting is from Born charges and ε∞ found by perturbation theory with PBEsol+U, on the crystal as relaxed in PBEsol+U, with a U of 6.2 eV on W, so the longitudinal modes and the highest frequency are less sure than the rest.", "The optical frequencies at Γ are without the shift of the longitudinal modes.", "The sums over the modes are given whether or not the crystal survives to each temperature, and leave out anharmonicity, thermal expansion and the spins' part.", "An instability between the calculated wavevectors could be missed, as could a weak one to a uniform strain.", "The Debye temperature is that of a Debye spectrum with the same mean frequency, and can lie far from the usual one, which rests on the sound waves.", "The dispersion's lines are in the reciprocal axes of the conventional cell, and run from Γ up to the wave that doubles the primitive cell. A point with * is interpolated, which is least sure for the lowest branches, and can make a real mode imaginary. At ζ = 0 the longitudinal modes have their shift for that direction.", "Wavevectors q are in the reciprocal axes of the conventional cell.", "The values leave out spin–orbit coupling.", "The remaining notes are on the crystal's structure and ground state.", "The gap in r²SCAN+U may be too narrow, but a U on Mo or W can also open a gap in a crystal that is really a metal.", "The magnetic orders were compared without spin–orbit coupling, which is strong on W, and can change which is lowest.", "r²SCAN+U can choose the wrong magnetic order, or give one to a crystal that really has none."], "caution": "The crystal's structure or ground state is in some doubt; see the notes after the results.", "structure": {"cell": {"a": 9.651, "b": 7.013, "c": 8.029, "beta": 114.4}, "sites": [["Sr", "4e", 0, 0.4621, 0.25], ["W", "4a", 0, 0, 0], ["F", "4e", 0, 0.0935, 0.25], ["F", "8f", 0.0074, 0.295, 0.9741], ["F", "8f", 0.2318, 0.0222, 0.6186]], "relaxed_in": "r²SCAN+U (U = 3 eV on W)", "starting_structure": "a calculated one from the Alexandria database"}, "values": {"has_imaginary_modes": false, "highest_frequency_cm-1": 588, "optical_frequencies_at_gamma_cm-1": [40, 46, 52, 72, 83, 103, 107, 114, 119, 126, 137, 142, 150, 151, 165, 165, 172, 177, 185, 190, 193, 206, 209, 220, 224, 238, 260, 270, 339, 411, 414, 461, 463, 474, 476, 510, 510, 565, 583], "highest_longitudinal_frequency_at_gamma_cm-1": 587, "frequencies_at_zone_boundary_cm-1": {"q = (1, 0, 0)": [24, 30, 46, 50, 54, 62, 72, 82, 104, 109, 116, 117, 124, 125, 136, 139, 151, 153, 154, 175, 184, 185, 190, 200, 207, 212, 224, 238, 253, 260, 272, 340, 411, 417, 461, 463, 486, 502, 509, 510, 579, 583], "q = (1/2, 1/2, 0)": [31, 51, 55, 55, 57, 72, 76, 82, 86, 95, 102, 110, 128, 133, 145, 150, 154, 158, 160, 170, 187, 189, 196, 206, 210, 216, 222, 234, 235, 258, 289, 329, 435, 448, 454, 462, 463, 476, 524, 551, 565, 583], "q = (0, 0, 1/2)": [48, 48, 52, 52, 61, 61, 74, 74, 92, 92, 128, 128, 142, 142, 145, 145, 161, 161, 163, 163, 177, 177, 184, 184, 206, 206, 218, 218, 255, 255, 319, 319, 415, 415, 465, 465, 491, 491, 529, 529, 576, 576], "q = (1/2, 1/2, 1/2)": [48, 59, 60, 64, 65, 72, 74, 83, 84, 90, 125, 130, 134, 136, 142, 143, 151, 159, 163, 166, 171, 179, 189, 192, 212, 220, 223, 223, 251, 254, 306, 307, 446, 447, 451, 454, 491, 492, 515, 530, 574, 579], "q = (1, 0, 1/2)": [50, 50, 58, 58, 68, 68, 90, 90, 97, 97, 124, 124, 125, 125, 137, 137, 148, 148, 162, 162, 170, 170, 191, 191, 218, 218, 231, 231, 250, 250, 312, 312, 416, 416, 467, 467, 493, 493, 517, 517, 581, 581]}, "dispersion_cm-1": {"(ζ, 0, 0)": {"ζ = 0": [0, 0, 0, 40, 46, 52, 72, 83, 103, 107, 114, 119, 126, 137, 142, 150, 151, 165, 166, 172, 185, 187, 190, 206, 206, 209, 220, 224, 238, 260, 270, 339, 411, 414, 461, 463, 474, 509, 510, 565, 583, 588], "ζ = 1/2*": [13, 18, 38, 58, 59, 62, 63, 82, 92, 103, 118, 119, 122, 131, 134, 149, 152, 157, 170, 174, 174, 193, 194, 201, 207, 219, 224, 227, 239, 260, 271, 341, 411, 417, 461, 464, 476, 481, 528, 538, 586, 587], "ζ = 1": [24, 30, 46, 50, 54, 62, 72, 82, 104, 109, 116, 117, 124, 125, 136, 139, 151, 153, 154, 175, 184, 185, 190, 200, 207, 212, 224, 238, 253, 260, 272, 340, 411, 417, 461, 463, 486, 502, 509, 510, 579, 583]}, "(0, ζ, 0)": {"ζ = 0": [0, 0, 0, 40, 46, 52, 72, 83, 103, 107, 114, 119, 126, 137, 150, 151, 162, 165, 165, 177, 177, 185, 193, 197, 206, 210, 220, 224, 238, 260, 270, 346, 411, 461, 463, 474, 476, 494, 510, 522, 565, 583], "ζ = 1/2*": [40, 45, 54, 59, 62, 66, 66, 85, 89, 93, 109, 123, 124, 140, 146, 149, 151, 151, 153, 174, 182, 188, 197, 199, 200, 214, 234, 234, 239, 258, 288, 330, 435, 447, 452, 464, 486, 496, 508, 517, 576, 580], "ζ = 1": [24, 30, 46, 50, 54, 62, 72, 82, 104, 109, 116, 117, 124, 125, 136, 139, 151, 153, 154, 175, 184, 185, 190, 200, 207, 212, 224, 238, 253, 260, 272, 340, 411, 417, 461, 463, 486, 502, 509, 510, 579, 583]}, "(0, 0, ζ)": {"ζ = 0": [0, 0, 0, 40, 46, 52, 72, 84, 107, 112, 114, 119, 126, 137, 142, 151, 156, 165, 165, 172, 179, 185, 190, 195, 206, 209, 220, 224, 238, 270, 292, 339, 414, 416, 463, 471, 474, 509, 510, 540, 565, 583], "ζ = 1/4*": [25, 32, 43, 50, 53, 59, 73, 76, 91, 110, 113, 129, 134, 138, 140, 158, 158, 161, 166, 169, 176, 177, 185, 194, 207, 210, 214, 222, 245, 264, 302, 333, 415, 416, 464, 468, 481, 501, 520, 537, 568, 581], "ζ = 1/2": [48, 48, 52, 52, 61, 61, 74, 74, 92, 92, 128, 128, 142, 142, 145, 145, 161, 161, 163, 163, 177, 177, 184, 184, 206, 206, 218, 218, 255, 255, 319, 319, 415, 415, 465, 465, 491, 491, 529, 529, 576, 576]}}, "density_of_states": {"bin_width_cm-1": 40, "percent_of_modes": [2, 16, 9, 16, 14, 10, 5, 3, 2, 0, 4, 7, 5, 3, 5]}, "mean_frequency_cm-1": 233, "mean_frequency_by_element_cm-1": {"Sr": 148, "W": 160, "F": 265}, "debye_temperature_of_the_mean_frequency_K": 448, "widest_gap_cm-1": 65, "branch_groups": [{"branches": 32, "range_cm-1": [0, 346], "kinetic_energy_percent": {"F": 65, "Sr": 19, "W": 17}}, {"branches": 10, "range_cm-1": [411, 588], "kinetic_energy_percent": {"F": 93}}], "zero_point_energy_meV_per_atom": 43.4, "vibrational_free_energy_meV_per_atom": {"50 K": 43, "100 K": 39, "200 K": 22, "298 K": -5, "600 K": -128, "1000 K": -348}, "vibrational_entropy_J_per_K_mol_atoms": {"50 K": 3.9, "100 K": 10.7, "200 K": 22.0, "298 K": 30.2, "600 K": 46.4, "1000 K": 58.8}, "isochoric_heat_capacity_J_per_K_mol_atoms": {"50 K": 6.7, "100 K": 13.1, "200 K": 19.2, "298 K": 21.8, "600 K": 24.0, "1000 K": 24.6}, "isochoric_specific_heat_at_298_K_J_per_g_K": 0.416, "mean_on_site_force_constant_N_per_m": {"Sr": 133, "W": 451, "F": 111}, "rms_displacement_along_one_axis_at_298_K_Å": {"Sr": 0.097, "W": 0.087, "F": 0.173}, "rms_displacement_along_one_axis_at_0_K_Å": {"Sr": 0.041, "W": 0.031, "F": 0.076}, "rms_displacement_by_axis_at_298_K_Å": {"Sr": {"a": 0.091, "b": 0.099, "c": 0.103}, "W": {"a": 0.085, "b": 0.09, "c": 0.088}, "F": {"a": 0.167, "b": 0.172, "c": 0.182}}}, "ground_state": {"method": "r²SCAN+U", "program": "dft", "energy_above_hull_meV_per_atom": 48, "magnetic_order": "antiferromagnetic"}, "notes_on_the_results": {"notes": ["The zone's boundary is listed only where a wave doubles the cell. The softest mode there has 52% of its kinetic energy on W, 26% on Sr and 22% on F, and moves the atoms mostly along c.", "The forces are those of its calculated antiferromagnetic order at 0 K.", "The remaining notes are on the crystal's structure and ground state.", "The lowest calculated mixture of competing phases rests on the fitted energy of W, with which that metal's compounds are usually off by 0.1 eV for each of its atoms, and seldom by over 0.3. Alloys and other metal-rich compounds of W are left out in r²SCAN+U, and one of them might lower the mixture."]}, "run_times": {"this_property": ["r²SCAN+U single point, 108 runs (spin-polarised): from 11 s (14 atoms, 96 k-points) to 89 s (28 atoms, 48 k-points) on 16 vCPUs, summing to 63 min.", "PBEsol+U single point (14 atoms, 45 k-points, spin-polarised): 15 s on 4 vCPUs (Intel Xeon).", "PBEsol+U single point (14 atoms, 192 k-points, spin-polarised): 28 s on 16 vCPUs (Intel Xeon).", "PBEsol+U relaxation (14 atoms, 45 k-points, spin-polarised, 5 steps): 11 s on 16 vCPUs (Intel Xeon).", "PBEsol+U single point with band energies, 2 runs (14 atoms, 192 k-points, spin-polarised): 17 s (bands at 180 k-points) and 18 s (bands at 29 k-points) on 16 vCPUs (Intel Xeon).", "PBEsol+U DFPT permittivity and Born charges with their ground state (14 atoms, 45 k-points, further k-points of its own for the field's response, spin-polarised): 39 s on 16 vCPUs (Intel Xeon).", "phonopy, phonon spectrum and thermal properties from given force constants (14 atoms): 5 s on 4 vCPUs (AMD EPYC).", "phonopy, phonon density of states from given force constants (14 atoms): 3 s on 4 vCPUs (AMD EPYC).", "phonopy, phonon dispersion from given force constants (14 atoms): 2 s on 4 vCPUs (AMD EPYC).", "Together these used 17 vCPU-hours."]}}